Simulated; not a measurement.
{"formula": "RbZnInBr4", "space_group": "P2_1/m", "property": "Bader charges", "method": {"name": "r²SCAN+rVV10, with Bader's analysis of the density", "program": "our DFT code", "known_error": "In our tests on over 100 crystals, our DFT code's and VASP's mean charges of an element differed by 0.01 e in the median, and by about 0.3 e at most, in perchlorates, where our DFT code's match a calculation with all the electrons."}, "notes": ["A Bader charge is not an oxidation state: in a salt it's usually smaller, and in an alloy it also counts how the atoms share the space.", "Our own script averages the atoms' charges, and gives any maximum of the density on a bond between two like atoms of a non-metal or metalloid to those atoms.", "The remaining notes are on the crystal's structure and ground state.", "The gap of a halide in r²SCAN+rVV10 is typically 25 to 35% too narrow, by our tests."], "values": {"mean_charges_e": {"Rb": 0.85, "Zn": 0.99, "In": 0.77, "Br": -0.65}, "mean_basin_volumes_Å3": {"Rb": 28.1, "Zn": 13.4, "In": 32.4, "Br": 38.8}}, "structure": {"cell": {"a": 7.049, "b": 7.305, "c": 9.407, "beta": 109.04}, "sites": [["Rb", "2e", 0.2002, 0.25, 0.0324], ["Zn", "2e", 0.8023, 0.25, 0.2258], ["In", "2e", 0.2856, 0.25, 0.5746], ["Br", "2e", 0.5732, 0.25, 0.3637], ["Br", "2e", 0.6508, 0.25, 0.956], ["Br", "4f", 0.0314, 0.5054, 0.2956]], "relaxed_in": "r²SCAN+rVV10", "starting_structure": "a calculated one from the Alexandria database"}, "ground_state": {"method": "r²SCAN+rVV10", "program": "our DFT code", "energy_above_hull_meV_per_atom": 9, "magnetic_order": "none"}, "run_times": {"this_property": ["Our DFT code, r²SCAN+rVV10 single point with Bader charges (14 atoms, 90 k-points): 17 s on 16 vCPUs (Intel Xeon)."]}}